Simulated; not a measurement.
{"formula": "SrMgPdCu", "space_group": "R3m", "property": "optical response and colour of a metal", "method": {"name": "r²SCAN", "program": "dft", "known_error": "In our tests on 21 metals, its reflectance near 633 nm missed the measured one by 4 percentage points in the median, but by 19 to 28 in copper, TiN and AuAl₂, and in an earlier test by 38 in VN."}, "notes": ["The spectrum is that of independent particles, without local fields or spin–orbit coupling. The free electrons' damping isn't calculated, but taken as 0.1 eV. The transitions between bands are smeared by 0.1 eV, and their lifetimes, which would smooth peaks and dips, are left out.", "r²SCAN puts the filled d bands of Cu too high, so any transitions from them begin too low, in a true metal by some tenths of an eV.", "The lowest plasmon is taken as the first energy at which ε₁ rises through zero with an ε₂ under 2, or under 5 if that zero is sharp. The strongest peak of energy loss can lie far higher."], "structure": {"cell": {"a": 4.501, "c": 15.871}, "sites": [["Sr", "3a", 0, 0, 0], ["Mg", "3a", 0, 0, 0.4969], ["Pd", "3a", 0, 0, 0.8062], ["Cu", "3a", 0, 0, 0.1922]], "relaxed_in": "r²SCAN", "starting_structure": "a calculated one from the Alexandria database"}, "values": {"unscreened_plasma_energy_of_free_electrons_eV": 5.07, "least_unscreened_plasma_energy_over_polarisations_eV": 3.81, "polarisation_of_plasmon_and_onset": "across c", "lowest_plasmon_eV": 6.72, "interband_onset_eV": null, "reflectance_percent": {"450 nm": 50, "550 nm": 59, "633 nm": 66, "650 nm": 66}, "permittivity_at_633_nm": {"ε1": -7.3, "ε2": 5.1}, "interband_ε2": {"0.5 eV": 61, "0.75 eV": 62, "1 eV": 26, "1.25 eV": 13, "1.5 eV": 7.5, "2 eV": 4.8, "3 eV": 5.3, "5 eV": 2.8}, "plasmonic_quality_−ε1/ε2_at_633_nm": 1.4, "colour_CIELAB": {"L*": 81, "a*": 2, "b*": 9, "C*": 9}, "sunlight_absorbed_by_an_opaque_piece_percent": 32, "daylight_through_a_10_nm_film_percent": 47, "width_of_hyperbolic_range_eV": 0.0, "absorption_of_a_small_sphere_in_water_um2_per_um3": {"400 to 700 nm": 34, "700 to 1350 nm": 6.6}, "mean_interband_ε2_from_800_to_2500_nm": 32}, "ground_state": {"method": "r²SCAN", "program": "dft", "energy_above_hull_meV_per_atom": 51, "magnetic_order": "none"}, "notes_on_the_results": {"notes": ["A reflectance is a flat surface's at normal incidence, and the colour is that of its mirror reflection in daylight. They and ε are means over polarisations. The film is free-standing, and the sunlight is AM1.5G. The sphere is far smaller than the wavelength, and a value for a range is a mean over photon energy.", "The crystal is so anisotropic that the film is calculated from the whole tensor of ε, and not from its mean. The film's value is the daylight that passes through flat grains which are much wider than the wavelength, averaged over all their orientations, for unpolarised light that falls face on. A single crystal 10 nm thick would pass 45 to 54%, depending on its orientation. A film whose grains are far smaller than its thickness would pass 48%, by Bruggeman's effective medium. We haven't tested either model of the grains against a measured film, and grains of a size between them can give a value outside both.", "The free electrons' plasma energy is 5.07 eV (5.6 across c and 3.8 along c). The plasmon is given for light polarised across c, where the crystal conducts best. With the transitions between bands, the lowest plasmon lies at 6.72 eV, where that polarisation's ε₁ rises through zero and ε₂, with the free electrons' part, is 1.3. By axis, the lowest plasmons are: 6.72 eV across c and none under 8 eV (a zero at 1.70 eV is too damped) along c.", "Up to 8 eV, the mean ε₂ of the transitions between bands has local peaks of 62 at 0.5 eV and 6.8 at 2.5 eV. For light polarised across c, the ε₂ of the transitions between bands is already over 1 at 0.3 eV, the lowest energy that is looked at, so no onset is given. A clear window, in which it stays under 1 just above the plasmon, is looked for only where the plasmon lies under 5 eV.", "At 633 nm, by axis, ε is −12 + 4.4i across c and 2.2 + 6.5i along c. Depending on the polarisation, it reflects 83% across c and 30% along c, a contrast of 53 points.", "Between 0.5 and 5 eV, a small sphere of it in water absorbs with its most prominent peak at 4.60 eV, where its cross-section for each volume is 124 μm² per μm³ and ε is −2.1 + 2.4i for the polarisation that absorbs most. The sphere's plasmon needs ε₁ near −3.5 and a small ε₂.", "From 6.73 eV to 8 eV, the highest that is looked at, ε₁ is negative for one polarisation and positive for another, and that is the widest of several such stretches. But to count as hyperbolic it has to be larger in size than ε₂ in both, and no such range is 0.05 eV wide. Within that stretch it comes nearest at 7.68 eV, where ε is 0.58 + 1.2i across c and −0.36 + 1.8i along c."]}, "run_times": {"this_property": ["r²SCAN single point with independent-particle optics (4 atoms, 675 k-points, 67 bands, k·p interpolation between the k-points): 42 s on 4 vCPUs (AMD EPYC)."]}}